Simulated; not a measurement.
{"formula": "Zn7Al", "space_group": "P-6m2", "property": "Bader charges", "method": {"name": "r²SCAN, with Bader's analysis of the density", "program": "our DFT code", "known_error": "In our tests on over 100 crystals, our DFT code's and VASP's mean charges of an element differed by 0.01 e in the median, and by about 0.3 e at most, in perchlorates, where our DFT code's match a calculation with all the electrons."}, "notes": ["Sites are numbered by element in the order of the structure's list, and are given only where an element's atoms differ by 0.05 e or more.", "A Bader charge is not an oxidation state: in a salt it's usually smaller, and in an alloy it also counts how the atoms share the space.", "Our own script averages the atoms' charges, and gives any maximum of the density on a bond between two like atoms of a non-metal or metalloid to those atoms.", "Electrons between the atoms, as in an electride, count as an atom's unless the density has a maximum there."], "structure": {"cell": {"a": 5.231, "c": 4.987}, "sites": [["Zn", "1a", 0, 0, 0], ["Zn", "3j", 0.5004, 0.4996, 0], ["Zn", "3k", 0.8333, 0.1667, 0.5], ["Al", "1d", "1/3", "2/3", 0.5]], "relaxed_in": "r²SCAN", "starting_structure": "a calculated one, made by putting other elements into a structure from the Materials Project or the Crystallography Open Database and relaxing it with the learned potential PET-OMat"}, "values": {"mean_charges_e": {"Zn": -0.13, "Al": 0.91}, "charges_of_unlike_sites_e": {"Zn1": 0.02, "Zn2": -0.07, "Zn3": -0.24}, "mean_basin_volumes_Å3": {"Zn": 15.2, "Al": 11.8}}, "ground_state": {"method": "r²SCAN", "program": "our DFT code", "energy_above_hull_meV_per_atom": 28, "magnetic_order": "none"}, "run_times": {"this_property": ["Our DFT code, r²SCAN single point with Bader charges (8 atoms, 10×10×10 k-mesh): 27 s on 4 vCPUs (AMD EPYC)."]}}